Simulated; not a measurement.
{"material": "ZrO2 with Ba on 6.25% of the cation sites and compensating vacancies on 3.12% of the O sites, as a (111) film at -2% biaxial strain", "series": ["ZrO2 with n Ba on cation sites and n anion vacancies, in a cell of 32 formula units, as a (111) film at -2% strain: the number n changes", "Fluorite oxides with 2 Ba on cation sites and 2 anion vacancies, in a cell of 32 formula units, as a (111) film at -2% strain: the host changes", "ZrO2 with 2 X on cation sites and 2 anion vacancies, in a cell of 32 formula units, as a (111) film at -2% strain: the element X changes", "ZrO2 with 2 Ba on cation sites and 2 anion vacancies, in a cell of 32 formula units, as a (111) film: the strain changes"], "method": "Plane-wave PAW DFT in our DFT code, with static nuclei, in a neutral periodic cell of 32 formula units, Zr30Ba2O62. Structures were searched with the learned potential PET-MAD, which also proposed the steps, and relaxed on r²SCAN+rVV10's forces at the k-point (¼, ¼, ¼). Values in r²SCAN, PBEsol and LDA are each relaxed again in that functional, on its own lattice, and HSE06's are single points on the r²SCAN+rVV10 structures. Energies, gaps and charges are taken on four k-points that include Γ, after a search for lower electronic states, which also tries spin in the main method, and in the others if the gap is narrow. A gap is between the last filled and the first empty level there, a defect's included. The smooth cutoff is centred at 570 eV, or 510 eV in HSE06. The film is a bulk cell with no surfaces, whose plane is held at this strain from the same composition's stress-free polar phase (positive is tensile). It can stretch and shear out of that plane. The polar phase's long axis is a, its polar and spacer layers alternate along b, and its polar axis is c. Space groups are those of the pure oxides. The starting state was tested for a plateau by relaxing its atoms further, towards 0.001 eV/Å, and then its cell if they moved, and any fall of over 0.5 meV per formula unit was kept. The reversed states and any minimum on a route weren't tested so. The cations are in one fixed quasi-random arrangement. Coordinations are Hoppe's effective ones, with their weighted bond lengths. The dopants' and vacancies' sites aren't searched again in the reversed state, so it can differ in energy. Uniform reversal is a climbing elastic band on which the rows of anions along c are held in step, as is the ions' net shift along a and b. The atoms are otherwise free. A barrier is its top over the starting state. That top wasn't tested for a second unstable direction, so a lower way may lie beside it. The polarisation is half the charge that a reversal moves along c, by Berry phases. Those phases, and the images' and the reversed state's energies, are at (¼, ¼, ¼). The steepest slope is the field along c at which the band's own path would run downhill throughout. Nothing is relaxed in a field, so it only estimates the intrinsic coercive field. Real films switch by nuclei and moving walls, at lower fields. The free path holds no atoms, and its barrier depends on the cell's size. It was searched with PET-MAD, on which its way between the saddles rests. The other methods have only the saddle that is highest in the main one.", "known_errors": ["The checks against measurements give mean differences, for r²SCAN+rVV10 unless another method is named. Our marks were set beforehand. A value's is in brackets, and changes between compositions or stresses have to be within 50% of their size, with 80% going the right way.", "The polarisation by the tetragonal route, against spontaneous ones inferred from Y-doped HfO2 films: 12% off on 3 values (mark 20%). This met our marks.", "That polarisation, against √3 times the remanent one of (111) HfO2 films with Ce, Y or Zr: 2.1 times as large on 5 values (mark 20%); the changes are 46% off; 2 of 2 go the right way. This missed our marks. A remanent value counts only the part of a film that is polar and switches.", "The steepest slope of a uniform reversal's energy against its polarisation, on the route where it's least, against the coercive fields along c of (111) HfO2 films with Ce, Y or Zr: 7.7 times as large on 5 values (mark 50%). This missed our marks. Films switch by nuclei and moving walls.", "Barriers have no measured values. Other dopants weren't checked, nor the effects of vacancies or strain.", "VASP's r²SCAN+rVV10 differs by 4% on 22 barriers (of 74 meV per formula unit on average).", "In undoped crystals, on 24 barriers (of 106 meV per formula unit on average), the differences from the RPA are 5% for r²SCAN+rVV10, 7% for r²SCAN, 5% for PBEsol, 9% for LDA and 12% for HSE06.", "The free path is searched twice, the second time harder, and the lower sound one is kept. ", "Our DFT code warns that the Berry phases' mesh is coarse, but 2×2×4 k-points changed 15 polarisations by 0.3% at most.", "Another quasi-random arrangement of the dopants changed 48 uniform barriers by 11% on average, and 37 meV per formula unit at most."], "doubts": ["Some of these results are doubtful; see the notes after them."], "starting_state": {"r²SCAN+rVV10": {"a_b_c_A": [5.277, 5.016, 5.106], "angles_deg": [88.6, 88.5, 88.6], "volume_per_cation_site_A3": 33.76, "by_element": {"Ba": {"coordination": 6.8, "bond_A": 2.597, "bader_charge_e": 1.53}, "Zr": {"coordination": 6.5, "bond_A": 2.126, "bader_charge_e": 2.67}, "O": {"coordination": 3.2, "bond_A": 2.127, "bader_charge_e": -1.34}}, "mean_anion_shifts_from_fluorite_A": {"tetragonal_along_a": 0.358, "polar_along_c": 0.313, "antipolar_along_c": 0.313}, "mean_stress_in_the_plane_GPa": -7.5}, "gap_eV": {"r²SCAN+rVV10": 4.15, "HSE06": 5.23}}, "uniform_reversal": {"by the tetragonal structure": {"motion": "The threefold oxygens go back through their fluorite sites, and the same layers end polar.", "no_band_to_a_reversed_state": "In r²SCAN+rVV10 the reversed state relaxed to a structure nearer to the tetragonal phase. It ended 0.39 Å rms from the pure tetragonal phase, with 4 atoms over 0.7 Å from its sites, and 24% of the way to the antipolar phase.", "HSE06_along_the_band": {"about": "The r²SCAN+rVV10 top is image 4, where the start is 0. HSE06 was run on each inner image whose r²SCAN+rVV10 energy over the start is positive and exceeds 80% of HSE06's at that top, and its highest counts as its top. Its own path wasn't relaxed.", "energy_by_image_meV_per_formula_unit": {"2": 5.0, "3": 12.3, "4": 15.5, "5": 4.4}}, "r²SCAN+rVV10": {"tetragonal_minimum": "a distorted one, in which only 9% of the Hf and Zr that could have eight bonds keep them", "anions'_mean_travel_against_the_cations_A": 0.259, "effective_charge_of_an_anion_over_that_travel_e": -2.02, "images": {"charge_switched_uC_per_cm2": [0.0, 7.1, 14.5, 21.1, 27.2, 40.7, 48.0], "energy_meV_per_formula_unit": [0.0, 5.2, 13.7, 21.7, 24.6, 16.4, 8.2], "largest_force_left_eV_per_A": 0.03}}, "top": {"r²SCAN+rVV10": {"a_b_c_A": [5.281, 5.07, 5.121], "angles_deg": [87.8, 88.3, 88.0], "volume_per_cation_site_A3": 34.22, "by_element": {"Ba": {"coordination": 7.9, "bond_A": 2.606, "bader_charge_e": 1.54}, "Zr": {"coordination": 6.3, "bond_A": 2.127, "bader_charge_e": 2.68}, "O": {"coordination": 3.2, "bond_A": 2.13, "bader_charge_e": -1.34}}, "mean_anion_shifts_from_fluorite_A": {"tetragonal_along_a": 0.31, "polar_along_c": 0.159, "antipolar_along_c": 0.15}, "mean_stress_in_the_plane_GPa": -5.6}, "gap_eV": {"r²SCAN+rVV10": 4.33, "HSE06": 5.43}}}, "with the layers changing roles": {"motion": "The spacer layers turn polar as the polar ones turn into spacers. Halfway is the Pbcn structure, or the tetragonal one where the antipolar shift vanishes.", "no_band_to_a_reversed_state": "In r²SCAN+rVV10 the reversed state relaxed to a structure nearer to the tetragonal phase. It ended 0.41 Å rms from the pure tetragonal phase, with 6 atoms over 0.7 Å from its sites, and 19% of the way to the antipolar phase."}, "across the cation planes": {"motion": "The threefold oxygens go on through a plane of cations, by the Pbcm structure. That moves charge the opposite way to the other two routes.", "barrier_meV_per_formula_unit": {"r²SCAN+rVV10": 95.9, "r²SCAN": 106.4, "PBEsol": 100.2, "LDA": 98.2, "HSE06": 119.0}, "polarisation_uC_per_cm2": {"r²SCAN+rVV10": 56.6, "r²SCAN": 59.7, "PBEsol": 58.8, "LDA": 57.0}, "steepest_slope_as_a_field_there_and_back_MV_per_cm": {"r²SCAN+rVV10": [13.1, 15.0], "r²SCAN": [13.8, 15.9], "PBEsol": [13.6, 15.7], "LDA": [14.0, 16.5]}, "reversed_state's_energy_meV_per_formula_unit": {"r²SCAN+rVV10": -4.8, "r²SCAN": -2.9, "PBEsol": -3.5, "LDA": -5.5}, "r²SCAN+rVV10": {"polarisation_normal_to_the_film_uC_per_cm2": 33.7, "anions'_mean_travel_against_the_cations_A": 0.605, "effective_charge_of_an_anion_over_that_travel_e": -2.04, "images": {"charge_switched_uC_per_cm2": [0.0, 6.9, 16.6, 28.1, 42.4, 58.9, 74.1, 87.4, 98.1, 106.9, 113.3], "energy_meV_per_formula_unit": [0.0, 4.6, 26.3, 56.8, 84.4, 96.1, 84.8, 56.0, 23.5, 0.8, -4.8], "largest_force_left_eV_per_A": 0.04}}, "top": {"r²SCAN+rVV10": {"a_b_c_A": [5.28, 4.991, 5.089], "angles_deg": [89.0, 88.7, 88.8], "volume_per_cation_site_A3": 33.51, "by_element": {"Ba": {"coordination": 7.1, "bond_A": 2.629, "bader_charge_e": 1.52}, "Zr": {"coordination": 6.0, "bond_A": 2.116, "bader_charge_e": 2.66}, "O": {"coordination": 3.0, "bond_A": 2.11, "bader_charge_e": -1.34}}, "mean_anion_shifts_from_fluorite_A": {"tetragonal_along_a": 0.349, "polar_along_c": 0.623, "antipolar_along_c": 0.631}, "mean_stress_in_the_plane_GPa": -4.7}, "gap_eV": {"r²SCAN+rVV10": 3.87, "HSE06": 4.94}}}}, "lowest_free_path_found": {"search": "PET-MAD relaxed 2 paths, towards 1 reversed state. The one that was kept, by its r²SCAN+rVV10 top, began as the route across the cation planes, taken by single rows of oxygen. It has 3 high summits in PET-MAD, of which r²SCAN+rVV10 refined 1.", "barrier_meV_per_formula_unit": {"r²SCAN+rVV10": 19.1, "r²SCAN": 22.3, "PBEsol": 19.4, "LDA": 19.1, "HSE06": 24.8}, "PET-MAD": {"deepest_well_on_the_way_under_both_polar_states_meV_per_formula_unit": 31}, "r²SCAN+rVV10": {"barrier_eV_per_cell": 0.61, "barrier_over_the_lowest_uniform_one": 0.2, "rows_of_oxygen_at_the_top": {"under a fifth of the way": 6, "on their way": 2, "over four fifths of the way": 0}}, "top": {"r²SCAN+rVV10": {"a_b_c_A": [5.265, 5.022, 5.117], "angles_deg": [88.4, 88.5, 88.6], "volume_per_cation_site_A3": 33.8, "by_element": {"Ba": {"coordination": 7.3, "bond_A": 2.622, "bader_charge_e": 1.53}, "Zr": {"coordination": 6.4, "bond_A": 2.127, "bader_charge_e": 2.67}, "O": {"coordination": 3.2, "bond_A": 2.126, "bader_charge_e": -1.34}}, "mean_anion_shifts_from_fluorite_A": {"tetragonal_along_a": 0.359, "polar_along_c": 0.405, "antipolar_along_c": 0.409}, "mean_stress_in_the_plane_GPa": -5.7}, "gap_eV": {"r²SCAN+rVV10": 4.0, "HSE06": 5.09}}}, "changes": {"from": "ZrO2 with Ba on 6.25% of the cation sites and compensating vacancies on 3.12% of the O sites, as a (111) film at 0% biaxial strain", "the barrier to uniform reversal across the cation planes, in meV per formula unit": {"r²SCAN+rVV10": -16.8, "r²SCAN": -15.1, "PBEsol": -14.5, "LDA": -16.4, "HSE06": -16.8, "methods_agree_on_the_sign": "yes"}, "the barrier on the lowest free path found, in meV per formula unit": {"r²SCAN+rVV10": -3.5, "r²SCAN": -5.3, "PBEsol": -5.1, "LDA": -3.9, "HSE06": -7.8, "methods_agree_on_the_sign": "yes"}, "the polarisation that reverses across the cation planes, in μC/cm²": {"r²SCAN+rVV10": -3.1, "r²SCAN": -1.9, "PBEsol": -1.5, "LDA": -2.8, "methods_agree_on_the_sign": "yes"}}, "r²SCAN+rVV10_structure_at_the_top_across_the_cation_planes": {"cell_A": [[10.56, 0.07, 0.096], [0.142, 9.98, 0.096], [0.142, 0.07, 10.177]], "fractional_positions": {"Ba": "0.9944 0.9648 0.9901; 0.2557 0.4692 0.2304", "Zr": "0.0171 0.0092 0.4796; 0.9800 0.2479 0.2314; 0.9832 0.2434 0.7336; 0.0138 0.5144 0.9827; 0.0182 0.5155 0.4883; 0.9962 0.7383 0.2439; 0.9838 0.7363 0.7166; 0.2368 0.0260 0.2425; 0.2284 0.0081 0.7360; 0.2558 0.2302 0.9698; 0.2642 0.2377 0.4990; 0.2324 0.5099 0.7287; 0.2679 0.7433 0.9635; 0.2689 0.7450 0.4775; 0.5139 0.0147 0.9770; 0.5198 0.0119 0.4764; 0.4987 0.2435 0.2261; 0.4885 0.2347 0.7226; 0.5085 0.5161 0.9883; 0.5137 0.5182 0.4820; 0.4843 0.7462 0.2337; 0.4823 0.7507 0.7277; 0.7393 0.0201 0.2302; 0.7379 0.0205 0.7272; 0.7653 0.2435 0.9679; 0.7697 0.2490 0.4745; 0.7396 0.5215 0.2269; 0.7282 0.5097 0.7308; 0.7471 0.7366 0.9687; 0.7620 0.7357 0.4817", "O": "0.1337 0.1648 0.1126; 0.1315 0.1743 0.3568; 0.1190 0.1465 0.6066; 0.1248 0.1571 0.8476; 0.0275 0.4356 0.2019; 0.1913 0.4233 0.5087; 0.0506 0.4318 0.7326; 0.1907 0.4233 0.9673; 0.1108 0.6920 0.0906; 0.1264 0.6478 0.3628; 0.1294 0.6527 0.6035; 0.1185 0.6566 0.8515; 0.0639 0.9291 0.2691; 0.2010 0.9349 0.4883; 0.0548 0.9193 0.7236; 0.2201 0.9336 0.9509; 0.3761 0.1028 0.1055; 0.3754 0.1197 0.3516; 0.3785 0.0985 0.6035; 0.3810 0.1103 0.8515; 0.4318 0.3416 0.4434; 0.3087 0.3225 0.7155; 0.4217 0.3396 0.0325; 0.3813 0.6327 0.0996; 0.3897 0.6190 0.3615; 0.3751 0.6013 0.6065; 0.3735 0.5943 0.8537; 0.3120 0.8417 0.2536; 0.4483 0.8306 0.4970; 0.3014 0.8204 0.7287; 0.4546 0.8312 0.9496; 0.6247 0.1539 0.1042; 0.6274 0.1570 0.3552; 0.6258 0.1540 0.5985; 0.6198 0.1536 0.8553; 0.5539 0.4357 0.2236; 0.6897 0.4302 0.5007; 0.5509 0.4210 0.7354; 0.6891 0.4297 0.9785; 0.6222 0.6575 0.1023; 0.6320 0.6535 0.3528; 0.6247 0.6558 0.6075; 0.6195 0.6485 0.8525; 0.5611 0.9298 0.2449; 0.6999 0.9250 0.4763; 0.5615 0.9312 0.7231; 0.7003 0.9313 0.9849; 0.8633 0.1337 0.1122; 0.8785 0.1011 0.3557; 0.8750 0.1059 0.6013; 0.8643 0.1096 0.8475; 0.7960 0.3354 0.2652; 0.9468 0.3329 0.4763; 0.8005 0.3270 0.7312; 0.9372 0.3354 0.9596; 0.8684 0.6184 0.0995; 0.8747 0.6068 0.3562; 0.8703 0.6004 0.6073; 0.8748 0.6104 0.8564; 0.8310 0.8473 0.1988; 0.9416 0.8232 0.4944; 0.8101 0.8339 0.7594"}}, "notes_on_the_results": {"doubts": ["In PET-MAD the free path passes through a structure 31 meV per formula unit below both polar states. The barrier that is given counts from the start, and the climb out of that structure is larger."]}, "run_times": ["tighter r²SCAN+rVV10 relaxations of the phases in our DFT code, 6 runs (94 atoms): 50 to 99 s each on 8 vCPUs (AMD EPYC 9755, Intel Xeon).", "one route's r²SCAN+rVV10 relaxations and elastic bands in our DFT code, with starts and steps from PET-MAD, 3 runs (94 atoms): 308 to 999 s each on 8 vCPUs (AMD EPYC 9755).", "a search for paths with PET-MAD, and its r²SCAN+rVV10 saddles in our DFT code, 2 runs (94 atoms): 545 to 948 s each on 16 vCPUs (AMD EPYC 9755).", "r²SCAN+rVV10 single points in our DFT code, with a search for lower electronic states and Bader charges (94 atoms): 1,405 s on 8 vCPUs (AMD EPYC 9755).", "the phases, bands and saddle relaxed again in r²SCAN, in our DFT code, with steps from PET-MAD (94 atoms): 889 s on 8 vCPUs (AMD EPYC 9755).", "tighter r²SCAN relaxations of the phases in our DFT code (94 atoms): 370 s on 8 vCPUs (AMD EPYC 9755).", "r²SCAN single points in our DFT code, with a search for lower electronic states (94 atoms): 644 s on 8 vCPUs (AMD EPYC 9755).", "the phases, bands and saddle relaxed again in PBEsol, in our DFT code, with steps from PET-MAD (94 atoms): 687 s on 8 vCPUs (AMD EPYC 9755).", "tighter PBEsol relaxations of the phases in our DFT code (94 atoms): 189 s on 8 vCPUs (AMD EPYC 9755).", "PBEsol single points in our DFT code, with a search for lower electronic states (94 atoms): 118 s on 8 vCPUs (AMD EPYC 9755).", "the phases, bands and saddle relaxed again in LDA, in our DFT code, with steps from PET-MAD (94 atoms): 869 s on 8 vCPUs (AMD EPYC 9755).", "tighter LDA relaxations of the phases in our DFT code (94 atoms): 219 s on 8 vCPUs (AMD EPYC 9755).", "LDA single points in our DFT code, with a search for lower electronic states (94 atoms): 133 s on 8 vCPUs (AMD EPYC 9755).", "HSE06 single points in our DFT code, with a search for lower electronic states, 2 runs (94 atoms): 29 to 51 s each on one H100.", "r²SCAN+rVV10 single points in our DFT code, with a search for lower electronic states and Berry phases (94 atoms): 901 s on 8 vCPUs (AMD EPYC 9755).", "r²SCAN single points in our DFT code, with a search for lower electronic states and Berry phases (94 atoms): 582 s on 8 vCPUs (AMD EPYC 9755).", "PBEsol single points in our DFT code, with a search for lower electronic states and Berry phases (94 atoms): 126 s on 8 vCPUs (AMD EPYC 9755).", "LDA single points in our DFT code, with a search for lower electronic states and Berry phases (94 atoms): 117 s on 8 vCPUs (AMD EPYC 9755)."]}